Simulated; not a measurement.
{"formula": "Li2ThGeSe4", "space_group": "P2/m", "property": "effective masses", "method": {"name": "r²SCAN without spin–orbit coupling or phonons, as the bare bands' conductivity masses, averaged over each edge's carriers at 300 K", "program": "The DFT code and BoltzTraP2 26.3.1", "known_error": "We have no test on the bands of thorium, whose masses depend strongly on the functional."}, "notes": ["A carrier's mass is the harmonic mean over directions.", "The distance to the next band is the least at one k-point, among the states within 0.1 eV of the edge.", "In reality an actinide's 5f bands are much changed by spin–orbit coupling and by correlation, which are left out, so the figures for any edge that is made of them are only a rough guide.", "Coordinates of k are in the reciprocal axes of the conventional cell.", "The remaining notes are on the crystal's structure and ground state.", "The gap in r²SCAN is typically 20 to 30% too narrow, by our tests."], "structure": {"cell": {"a": 6.823, "b": 4.155, "c": 7.099, "beta": 109.51}, "sites": [["Li", "1a", 0, 0, 0], ["Li", "1f", 0, 0.5, 0.5], ["Th", "1e", 0.5, 0.5, 0], ["Ge", "1g", 0.5, 0, 0.5], ["Se", "2m", 0.2451, 0, 0.745], ["Se", "2n", 0.2513, 0.5, 0.2553]], "relaxed_in": "r²SCAN", "starting_structure": "a calculated one from the Alexandria database"}, "values": {"electron_mass_mₑ": 0.83, "electron_masses_by_direction_mₑ": {"at 2° from [101]": 0.52, "along b": 0.68, "along [10−1]": 5.2}, "electron_density_of_states_mass_mₑ": 1.1, "effective_density_of_conduction_states_at_300_K_per_cm3": 3e+19, "conduction_bottom_at": "Γ", "distance_to_the_next_conduction_band_eV": 0.31, "hole_mass_mₑ": 0.39, "hole_masses_by_direction_mₑ": {"at 11° from c": 0.19, "at 11° from the normal to the bc plane": 0.71, "along b": 0.91}, "hole_density_of_states_mass_mₑ": 0.51, "effective_density_of_valence_states_at_300_K_per_cm3": 9.2e+18, "valence_top_at": "zone-boundary point k = (0, 0.5, 0)", "distance_to_the_next_valence_band_eV": 0.79}, "ground_state": {"method": "r²SCAN", "program": "dft", "energy_above_hull_meV_per_atom": 76, "magnetic_order": "none"}, "run_times": {"this_property": ["r²SCAN single point with band energies (8 atoms, 54 k-points, bands at 84 k-points): 21 s on 4 vCPUs (Intel Xeon).", "r²SCAN single point with band energies, 4 runs (8 atoms, 54 k-points): from 6 s (bands at 285 k-points) to 11 s (bands at 320 k-points) on 16 vCPUs (Intel Xeon), summing to 36 s.", "BoltzTraP2, band interpolation and Boltzmann transport (8 atoms, 3 bands, 604 irreducible k-points): 12 s on 4 vCPUs (AMD EPYC).", "Together these used 12 vCPU-minutes."]}}